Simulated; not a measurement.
{"material": "amorphous B₅₇Mg₁₉Al₁₈Si₆ oxide", "family": "silicate glasses and oxynitrides", "design": {"base": "B", "second": "Si", "second_percent": 6, "third": "Al", "third_percent": 18, "fourth": "Mg", "fourth_percent": 19, "nitrogen": 0}, "nominal_atomic_percent": {"Al": 7.39, "B": 23.41, "Mg": 7.8, "O": 58.93, "Si": 2.46}, "method": "One cell of this glass, which learned potentials quenched from the melt and DFT then relaxed. One cell's values scatter about the glass's. Springs kept the hot anions from pairing. So fast a quench leaves more disorder than a real glass has, and the composition may really crystallise or unmix. VASP then calculated the cells in r²SCAN+rVV10 at one k-point, without spin. A cell counts as relaxed if no force is over 0.15 eV/Å. A learned potential proposes how the ions follow a strain or a field, and directions in which it slides are pinned. That can leave one cell's modulus a fifth too high. The moduli are Voigt's averages, an upper bound. Neighbours are counted within 1.32 times the cation's usual distance to its three nearest anions, and their means are over the cations. The mean bond length averages each kind of bond's median. The formation energy is from the elements' crystals and molecules, whose runs had their own cutoff and k-meshes, with no correction. The electrons' responses are plain r²SCAN's. The spectrum is of independent electrons on a finer mesh, with the empty bands raised by HSE06's shift. Tauc's line is fitted where α is 30,000 to 200,000 per cm, and no gap is given where it ends well below the cells' lowest transitions. The index is at 633 nm, from ε∞ in a finite field, with that spectrum's dispersion.", "check_against_measurements": {"summary": "Against measurements on dense films and bulk glasses of oxides and oxynitrides, this method's mean error, and its root-mean-square error in a change, were: density 1% low and 5% (45 cases); Young's modulus 18% low and 21% (29 cases); index 1% high and 3% (34 cases); dielectric constant κ 3% low and 37% (76 cases); Tauc gap 13% low and 23% (31 cases, and 1 with no value). Over amorphous materials of all sorts, they were 1% high and 2% for 50 bond lengths, and 1% high and 13% for 53 coordination numbers. No formation energy or thermal conductivity was compared.", "properties": {"density": {"bar": "met", "least_change_taken_as_resolved": "12%"}, "Young's modulus": {"bar": "missed, with an error in a change of 21% (23% among films), against a bar of 11% and 64% for predicting no change", "least_change_taken_as_resolved": "26%"}, "refractive index": {"bar": "missed, with an error in a change of 4.1% among films, against a bar of 3.5% and 19% for predicting no change", "least_change_taken_as_resolved": "7%"}, "dielectric constant κ": {"bar": "missed, with an error in a change of 37% (45% among films), against a bar of 15% and 90% for predicting no change", "least_change_taken_as_resolved": "57%"}, "Tauc gap": {"bar": "missed, with an error in a change of 23%, against a bar of 9% and 39% for predicting no change", "least_change_taken_as_resolved": "26%"}, "mean bond length": {"bar": "missed, with an error in a change of 2.7% among films, against a bar of 2% and 22% for predicting no change", "least_change_taken_as_resolved": "4%"}, "mean coordination number": {"bar": "missed, with an error in a change of 13% (15% among films), against a bar of 10% and 69% for predicting no change", "least_change_taken_as_resolved": "17%"}}}, "atoms_in_the_cell": {"Al": 7, "B": 23, "Mg": 8, "O": 59, "Si": 3}, "density_g_per_cm3": 2.232, "youngs_modulus_gpa": 55.743, "mean_coordination": 3.732, "mean_bond_length_angstrom": 1.651, "formation_energy_ev_per_atom": -2.742, "bulk_modulus_gpa": 45.073, "shear_modulus_gpa": 21.541, "failures": [], "structure_from_the_learned_potential": {"cubic_cell_side_angstrom": 10.744, "positions_angstrom": {"Al": [[1.378, 7.687, 6.707], [0.677, 3.693, 3.713], [9.0, 8.089, 6.598], [8.183, 1.747, 2.595], [9.106, 3.452, 8.233], [7.547, 4.553, 10.508], [5.567, 5.044, 2.147]], "B": [[1.297, 6.541, 10.068], [10.58, 8.436, 0.132], [0.273, 0.164, 0.368], [6.696, 3.348, 3.999], [2.726, 5.521, 3.008], [0.445, 5.808, 2.188], [4.506, 8.751, 0.208], [0.23, 1.586, 9.261], [1.694, 8.72, 4.534], [5.635, 6.542, 10.44], [7.732, 10.328, 5.598], [8.838, 10.068, 3.574], [5.61, 0.002, 9.73], [2.371, 1.745, 8.088], [1.654, 1.988, 1.877], [5.361, 7.8, 5.934], [4.608, 7.143, 3.762], [4.282, 1.777, 6.862], [9.553, 4.036, 1.522], [3.767, 3.211, 2.146], [9.407, 4.385, 5.825], [2.589, 6.888, 8.385], [4.432, 2.637, 4.54]], "Mg": [[0.489, 10.673, 2.832], [1.145, 4.446, 8.064], [2.389, 8.074, 1.8], [7.179, 5.926, 4.564], [3.502, 9.64, 7.121], [9.484, 6.72, 8.958], [6.4, 8.451, 8.478], [7.022, 5.762, 7.53]], "O": [[8.24, 4.87, 8.913], [5.212, 8.716, 6.942], [6.817, 0.424, 6.133], [6.508, 0.103, 8.678], [1.161, 0.889, 1.152], [9.302, 0.436, 2.966], [2.641, 6.39, 9.671], [0.378, 5.74, 9.528], [10.029, 4.069, 4.655], [9.297, 2.765, 1.769], [10.532, 2.843, 9.091], [5.058, 3.171, 1.393], [5.893, 6.592, 9.134], [1.357, 1.046, 8.692], [1.779, 9.29, 3.34], [1.064, 2.051, 3.13], [3.526, 9.285, 0.865], [3.314, 6.838, 3.398], [6.939, 4.41, 3.127], [6.88, 1.199, 1.609], [2.628, 2.758, 1.384], [3.791, 4.727, 2.364], [5.287, 9.408, 9.931], [8.871, 7.199, 4.966], [4.741, 8.107, 4.728], [3.44, 0.881, 7.612], [7.659, 10.016, 4.234], [3.832, 2.461, 3.355], [0.103, 9.642, 0.869], [10.139, 4.238, 7.013], [7.977, 7.48, 7.833], [1.034, 7.676, 0.12], [1.987, 4.796, 3.945], [8.109, 2.133, 7.763], [0.784, 7.595, 4.77], [2.463, 3.033, 7.882], [3.877, 1.939, 5.59], [10.327, 0.679, 10.089], [5.456, 2.188, 7.407], [2.127, 6.13, 7.313], [7.517, 2.316, 4.087], [1.737, 6.116, 1.954], [10.244, 6.697, 2.633], [5.679, 6.53, 3.2], [10.519, 7.68, 7.32], [6.183, 5.501, 0.49], [6.936, 2.961, 10.381], [8.876, 4.924, 0.808], [6.053, 6.636, 6.042], [4.926, 7.444, 0.437], [9.462, 8.094, 10.33], [2.168, 9.063, 5.752], [8.731, 9.774, 6.319], [5.12, 1.021, 10.452], [2.552, 8.228, 8.106], [9.818, 9.093, 3.5], [0.067, 4.473, 2.096], [8.109, 4.802, 5.951], [5.519, 3.449, 4.738]], "Si": [[10.073, 7.563, 3.974], [6.014, 2.073, 0.6], [6.806, 1.278, 7.522]]}}, "structure_relaxed_by_dft": {"cubic_cell_side_angstrom": 10.729, "positions_angstrom": {"Al": [[1.386, 7.66, 6.688], [0.676, 3.686, 3.714], [8.994, 8.076, 6.592], [8.189, 1.737, 2.569], [9.092, 3.458, 8.22], [7.539, 4.556, 10.49], [5.571, 5.036, 2.146]], "B": [[1.288, 6.527, 10.06], [10.532, 8.428, 0.133], [0.244, 0.169, 0.375], [6.723, 3.326, 4.014], [2.733, 5.527, 2.999], [0.456, 5.798, 2.172], [4.497, 8.747, 0.207], [0.211, 1.587, 9.264], [1.707, 8.695, 4.512], [5.615, 6.535, 10.432], [7.698, 10.316, 5.58], [8.822, 10.044, 3.56], [5.623, 0.005, 9.723], [2.367, 1.726, 8.102], [1.65, 1.986, 1.877], [5.358, 7.809, 5.923], [4.609, 7.153, 3.752], [4.261, 1.782, 6.88], [9.551, 4.028, 1.502], [3.768, 3.21, 2.148], [9.382, 4.38, 5.812], [2.602, 6.867, 8.373], [4.433, 2.625, 4.553]], "Mg": [[0.493, 10.655, 2.832], [1.143, 4.424, 8.059], [2.37, 8.069, 1.76], [7.169, 5.925, 4.557], [3.494, 9.628, 7.099], [9.465, 6.714, 8.941], [6.402, 8.442, 8.47], [6.994, 5.757, 7.514]], "O": [[8.221, 4.871, 8.893], [5.214, 8.719, 6.94], [6.788, 0.439, 6.113], [6.525, 0.107, 8.672], [1.144, 0.898, 1.144], [9.293, 0.42, 2.937], [2.637, 6.382, 9.668], [0.371, 5.726, 9.51], [10.012, 4.075, 4.642], [9.286, 2.753, 1.727], [10.512, 2.852, 9.082], [5.06, 3.173, 1.395], [5.872, 6.588, 9.123], [1.346, 1.037, 8.71], [1.778, 9.26, 3.314], [1.061, 2.043, 3.137], [3.502, 9.29, 0.835], [3.31, 6.845, 3.397], [6.929, 4.401, 3.138], [6.872, 1.193, 1.604], [2.623, 2.765, 1.385], [3.799, 4.729, 2.37], [5.321, 9.392, 9.94], [8.867, 7.171, 4.971], [4.743, 8.123, 4.716], [3.429, 0.862, 7.618], [7.635, 10.005, 4.212], [3.834, 2.467, 3.362], [0.08, 9.629, 0.876], [10.123, 4.249, 7.0], [7.964, 7.461, 7.818], [1.011, 7.669, 0.115], [1.977, 4.801, 3.93], [8.101, 2.142, 7.733], [0.792, 7.565, 4.764], [2.474, 3.017, 7.888], [3.851, 1.953, 5.607], [10.272, 0.692, 10.089], [5.438, 2.181, 7.432], [2.133, 6.104, 7.3], [7.568, 2.308, 4.078], [1.746, 6.113, 1.925], [10.24, 6.685, 2.621], [5.679, 6.529, 3.195], [10.514, 7.672, 7.311], [6.183, 5.503, 0.496], [6.932, 2.963, 10.365], [8.873, 4.929, 0.799], [6.041, 6.635, 6.025], [4.893, 7.429, 0.446], [9.412, 8.085, 10.315], [2.175, 9.042, 5.736], [8.686, 9.751, 6.31], [5.114, 1.026, 10.431], [2.569, 8.207, 8.087], [9.808, 9.07, 3.517], [0.08, 4.459, 2.085], [8.074, 4.779, 5.938], [5.55, 3.391, 4.765]], "Si": [[10.065, 7.536, 3.969], [6.005, 2.073, 0.598], [6.797, 1.282, 7.508]]}}, "run_times": ["melt and quench on the learned potential PET-MAD-S 1.6 (with VASP's single points, to correct its pressure), 6 runs (97 to 102 atoms): 2,854 to 6,021 s each on 4 vCPUs (AMD EPYC, Intel Xeon).", "r²SCAN+rVV10 relaxation in VASP, 6 runs (97 to 102 atoms): 298 to 888 s each on 16 vCPUs (AMD EPYC, Intel Xeon).", "r²SCAN response to a field in VASP, 4 runs (98 to 102 atoms): 447 to 1,003 s each on 16 vCPUs (AMD EPYC, Intel Xeon).", "r²SCAN+rVV10 force constants in VASP, 4 runs (98 to 102 atoms): 419 to 661 s each on 16 vCPUs (AMD EPYC).", "r²SCAN+rVV10 elastic constants in VASP, 6 runs (97 to 102 atoms): 583 to 910 s each on 16 vCPUs (AMD EPYC, Intel Xeon).", "HSE06 levels in VASP, 4 runs (98 to 102 atoms): 121 to 185 s each on 16 vCPUs (AMD EPYC).", "r²SCAN optical spectrum in VASP, 4 runs (98 to 102 atoms): 320 to 532 s each on 16 vCPUs (AMD EPYC, Intel Xeon)."]}